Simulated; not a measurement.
{"formula": "Sr2Co2Ge2C", "space_group": "C2/m", "property": "relaxed structure and formation energy", "method": {"name": "r²SCAN", "program": "dft", "known_error": "On magnetic metals in our tests, it missed measured formation enthalpies by 0.08 eV per atom and volumes by 2% on average. Its competing phases and elements may have used any of our builds. Put on one zero, their energies agreed within 0.13 meV per atom in nine of ten, but about one magnetic run in fifty ended in another state."}, "notes": ["A learned potential took the relaxation's first steps, and DFT finished it. No distortion of lower symmetry was looked for, except any that an order of spins or orbitals brings, so the crystal may be unstable against one.", "The hull is built from a list of measured and predicted phases of these elements, in the same method. Most of those were relaxed by a learned potential and then loosely by DFT, which in a few left the potential's cell as it was.", "In our tests the cohesive energies of 22 transition metals missed by 0.4 eV per atom on average, and a compound carries its elements' errors in proportion.", "The states at the Fermi level are averaged over about 0.1 eV.", "Our list of phases has no other structure of this formula, so none was compared.", "r²SCAN puts the magnetic metals Cr, Fe and Co too low in energy beside many of their compounds, so one that has been made can seem unstable, most of all where that element is among its competing phases. In our tests, the formation energies of CoSb, Co₂P, Zr₂Co, HfCo₂, FeGe, FeSi and Cr₃Si lay about 0.1 to 0.2 eV per atom above measured ones, but those of Pt's alloys with Cr or Fe (CrPt₃, FePt, FePt₃ and Fe₃Pt) lay about as far below.", "r²SCAN can give a metal moments that are too large, or that the real one lacks, and can choose the wrong order."], "caution": "Some of these results are doubtful; see the notes after them.", "values": {"formation_energy_eV_per_atom": -0.324, "energy_above_hull_meV_per_atom": 88, "cohesive_energy_eV_per_atom": 4.38, "band_gap_eV": 0.0, "states_at_fermi_level_per_eV_per_atom": 0.47, "unenhanced_sommerfeld_coefficient_mJ_per_K2_per_mol_of_atoms": 1.1, "density_g_per_cm3": 5.62, "volume_Å3_per_atom": 19.03, "magnetic_order": "antiferromagnetic", "kind_of_order_is_decided_in_this_method": true, "net_moment_μB_per_formula_unit": 0.0, "dimensions_of_bonding": 3, "is_polar": false, "nearest_neighbours_Å": {"Co–C": 1.74, "Co–Ge": 2.36, "Sr–C": 2.8}, "neighbours": {"Sr": "2 C at 2.80 Å (94° apart), 5 Ge (1 at 3.12, 2 at 3.26 and 2 at 3.39 Å) and 5 Co (2 at 3.16, 2 at 3.43 and 1 at 3.47 Å) [1 more Ge at 3.57 Å]", "Co": "1 C at 1.74 Å, 3 Ge (1 at 2.36 and 2 at 2.37 Å), 2 Co at 3.13 Å and 5 Sr (2 at 3.16, 2 at 3.43 and 1 at 3.47 Å)", "Ge": "3 Co (1 at 2.36 and 2 at 2.37 Å) and 5 Sr (1 at 3.12, 2 at 3.26 and 2 at 3.39 Å) [1 more Sr at 3.57 Å]", "C": "2 Co at 1.74 Å (180° apart) and 4 Sr at 2.80 Å [CCo₂Sr₄ octahedron, uneven bonds, angles 85 to 95°]"}, "shortest_distances_of_other_pairs_Å": {"Ge–Ge": 3.53, "Sr–Sr": 3.72}, "lowest_mixture_of_other_formulas": [{"formula": "SrGe", "space_group": "Cmcm", "share_of_atoms": 0.571, "formation_energy_eV_per_atom": -0.721, "structure_is_from": "the Materials Project"}, {"formula": "Co", "share_of_atoms": 0.286}, {"formula": "C", "share_of_atoms": 0.143}], "energy_above_that_mixture_meV_per_atom": 88}, "structure": {"cell": {"a": 11.182, "b": 4.102, "c": 7.274, "beta": 127.02}, "sites": [["Sr", "4i", 0.4437, 0, 0.6944], ["Co", "4i", 0.1798, 0, 0.0733], ["Ge", "4i", 0.1937, 0, 0.7626], ["C", "2a", 0, 0, 0]], "relaxed_in": "r²SCAN", "before_relaxation": {"source": "a calculated one from the Alexandria database", "space_group": "C2/m", "cell": {"a": 11.213, "b": 4.124, "c": 7.312, "beta": 127.12}, "sites": [["Sr", "4i", 0.4432, 0, 0.6954], ["Co", "4i", 0.1806, 0, 0.0728], ["Ge", "4i", 0.1901, 0, 0.7571], ["C", "2a", 0, 0, 0]]}}, "notes_on_the_results": {"notes": ["The formation energy is relative to fcc Sr (ferromagnetic in r²SCAN, unlike the real metal; the moments lower that metal by about 8 meV per Sr atom), ferromagnetic fcc Co (lower in r²SCAN than its usual form), diamond Ge and graphite.", "In its magnetic order, a distortion strains the crystal by up to 0.9% and shifts atoms by up to 0.04 Å, which is averaged out in the structure that is given."]}, "run_times": {"relaxation_and_ground_state": ["The learned potential PET-OMat, first guess at the structure, which DFT may not use (7 atoms): 10 s on 4 vCPUs (AMD EPYC).", "r²SCAN single point, 2 runs (7 atoms): 15 s (72 k-points, spin-polarised) and 16 s (360 k-points, light settings) on 4 vCPUs (AMD EPYC).", "r²SCAN single point, 17 runs (spin-polarised): from 9 s (7 atoms, 360 k-points, light settings) to 57 s (14 atoms, 360 k-points) on 16 vCPUs, summing to 5.8 min.", "r²SCAN relaxation, 3 runs (spin-polarised): from 21 s (14 atoms, 140 k-points, 4 steps) to 60 s (14 atoms, 180 k-points, 6 steps) on 16 vCPUs (AMD EPYC), summing to 1.7 min.", "r²SCAN single point with band energies (14 atoms, 360 k-points, bands at 469 k-points, spin-polarised): 2.6 min on 16 vCPUs (AMD EPYC).", "Together these used 2.8 vCPU-hours."]}}